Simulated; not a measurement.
{"property": "cleavage", "host": "Ru", "host_structure": "hcp", "plane": "(1 1 -2 0)", "series": ["The cleavage of hcp Ru", "The cleavage of hcp crystals on (1 1 -2 0)"], "definition": "The work of separation is the energy to part the crystal at a cut, per unit area, and so is the sum of the two new faces' energies. The rigid one moves the two sides apart with no atom relaxed, and the traction is its slope with the opening. The cut is the one with the lowest relaxed work that was found in the plane's own cell, and the lowest work also counts any wider cell that was searched. Griffith's toughness is the stress intensity at which a sharp mode-I crack on this plane releases the lowest work, by anisotropic elasticity in plane strain. It is given as a range over the directions of the crack's front. It leaves out lattice trapping and plastic flow, so a ductile metal's real toughness is far higher. The z axis is the plane's normal, so a slab's upper face is (1 1 -2 0).", "method": "r²SCAN in VASP 6.6.1 (a patched build), on 24 atoms that are 16.2 Å thick, in a cell of 4.26 × 4.68 Å, with about 12.5 Å of vacuum once they're apart. The learned potential PET-MAD ranked 2 cuts of the plane's own cell, and searched the lowest for other forms, in 66 relaxations from shakes and bursts of heat. It searched 3 doubled cells likewise, for reconstructions and stepped cuts, in 257 more. r²SCAN then relaxed the starts that are listed, and every value and structure here is DFT's. No atom was added or removed, and a reconstruction of a longer period would be missed. Proposed forms in which a layer peels off, or a whole dense plane of a clean face slides onto other sites, were left out, since in a metastable crystal they begin another phase. The slab's middle, with 8 of its atoms, was held as in the crystal. The rest was relaxed on 64 k-points, and the energy is on 144 k-points, with Methfessel–Paxton smearing of 0.16 eV and, where its faces differ, a dipole correction. A relaxation had that only if the slab has a gap and its two vacuum levels differ by over 1 eV. The closed cell has the same points in the plane, and its cut was opened by lengthening its third vector, with fewer points along that as it opens, which can move the curve's tail by up to 3% of the work. All values are from plane waves to 600 eV and the PAW dataset Ru_sv_GW. Stresses were corrected for the basis's Pulay stress. Moments, parallel on each face, were tried on any d elements among the atoms that lose bonds. A magnetic state is given if it's over 4 meV lower, so where moments are just setting in, a traction can be too high by a few per cent of the peak. PBEsol, RPBE and r²SCAN+rVV10 repeated the key energies, and the traction at r²SCAN's peak, as single points on its structures, strained to their own lattices, but for r²SCAN+rVV10, which is on r²SCAN's. The other functionals had the starting moments of r²SCAN's magnetic states, and tried no others. Bader's charges are from critic2. Neighbours are listed out to 3.22 Å, or to 1.22 times the nearest one's distance if that is more, and gaps are those on the k-mesh. There is no spin–orbit coupling, zero-point motion or temperature.", "known_errors": "The main method missed its check against published measurements, most of them taken from abstracts or at second hand: Griffith's toughness was off by 64% (1.3 MPa√m) at the median of 12 measured planes of metallic crystals, and too low in 9, as plastic flow adds to the real one, and the order was right in 60% of the pairs whose measurements differ by over 30%. The plane of lowest toughness was one that is seen to cleave most readily in 36 of 47 crystals. In a sample of planes, a finer k-mesh or a thicker slab moved the work by under 1%, but by 3% where a face reconstructs deeply. Single points in a second code, our DFT code, on the same structures gave most works within 2%, and all within about 4%. With dispersion a slab still attracts its images: twice the vacuum raised such functionals' works by up to 0.013 J/m², which is 3% of a layered crystal's. A harder search of the wider cells was then added wherever a wider form competes, except in metallic elements, but such a plane may have a still lower one. The traction is that of the cut of the lowest rigid work, and on the learned potential another cut's peak is over 10% lower in 4% of planes.", "doubts": ["Some of these results are doubtful; see the notes after them."], "rigid_work_of_separation_J_per_m2": {"r2SCAN": 7.31, "PBEsol": 7.94, "RPBE": 6.4, "r2SCAN+rVV10": 8.15}, "relaxed_work_of_separation_J_per_m2": {"r2SCAN": 7.13, "PBEsol": 7.77, "RPBE": 6.25, "r2SCAN+rVV10": 7.96}, "agreement_on_the_lowest_work": "The methods span 1.71 J/m², or 23% of their mean size.", "peak_traction_GPa": {"r2SCAN": 45.2, "PBEsol": 47.7, "RPBE": 39.7, "r2SCAN+rVV10": 47.6}, "agreement_on_the_traction": "The methods span 8 GPa, or 18% of their mean size.", "opening_at_the_peak_r2SCAN_ang": 0.6, "Griffith_toughness_r2SCAN_MPa_sqrt_m": [1.96, 1.97], "stiffness_along_the_normal_r2SCAN_GPa": 603, "cut": {"bonds_broken_in_the_cell": "4 Ru–Ru of 2.64 Å, 8 Ru–Ru of 2.70 Å", "outermost_atoms": "2 Ru on both faces", "gap_between_its_atomic_planes_ang": 1.35, "bonds_broken_per_nm2": 60.1, "rigid_work_per_broken_bond_r2SCAN_eV": 0.76}, "perfect_crystal_r2SCAN": {"space_group": "P6_3/mmc (194)", "conventional_cell_to_which_the_indices_refer": {"a_ang": 2.704, "c_ang": 4.26, "gamma": 120.0}, "atoms": [{"element": "Ru", "neighbours_ang": "6 Ru at 2.641, 6 Ru at 2.704", "bader_charge_e": 0.0}]}, "rigid_opening_r2SCAN": {"columns": ["opening_ang", "energy_J_per_m2", "traction_GPa", "largest_moment_muB"], "rows": ["0 | 0.0 | 0.16 | –", "0.15 | 0.198 | 24.2 | –", "0.3 | 0.668 | 37.3 | –", "0.45 | 1.277 | 43.4 | –", "0.6 | 1.943 | 45.2 | –", "0.8 | 2.835 | 43.8 | –", "1.05 | 3.868 | 38.8 | –", "1.4 | 5.023 | 25.3 | 0.8", "1.9 | 5.995 | 15.2 | 1.04", "2.6 | 6.748 | 7.23 | 1.11", "3.6 | 7.165 | 2.2 | 1.11", "apart | 7.306 | – | 1.1"]}, "starts_on_the_coarser_mesh_r2SCAN": [{"start": "the rigid cut", "work_J_per_m2": 7.32}, {"start": "the rigid cut", "cut": {"bonds_broken_in_the_cell": "6 Ru–Ru of 2.64 Å, 8 Ru–Ru of 2.70 Å", "outermost_atoms": "1 Ru on both faces", "shape": "it shares one atomic plane's atoms between the sides"}, "work_J_per_m2": 7.43}, {"start": "a trial of moments", "work_J_per_m2": 7.13, "ended": "as the one given"}, {"start": "a shake of the best", "work_J_per_m2": 7.13}], "relaxed_slab_r2SCAN": {"work_function_eV": 4.31, "moment_muB_per_cell": 4.4, "outermost_atoms_of_either_face": [{"element": "Ru", "depth_ang": 0.0, "moved_outwards_ang": -0.09, "moved_sideways_ang": 0.0, "neighbours_ang": "3 Ru at 2.600, 3 Ru at 2.635, 1 Ru at 2.681", "bader_charge_e": -0.02, "moment_muB": 0.98}, {"element": "Ru", "depth_ang": 1.25, "moved_outwards_ang": 0.0, "moved_sideways_ang": 0.03, "neighbours_ang": "4 Ru at 2.603, 1 Ru at 2.631, 2 Ru at 2.645, 1 Ru at 2.670, 1 Ru at 2.681, 1 Ru at 2.715, 1 Ru at 2.729", "bader_charge_e": -0.02, "moment_muB": 0.02}], "structure": {"cell_ang": [[4.26, 0.0, 0.0], [0.0, 4.684, 0.0], [0.0, 0.0, 27.4]], "atoms_ang": ["Ru -1.065 3.119 6.345", "Ru -3.195 1.565 6.345", "Ru -1.065 5.432 7.598", "Ru -3.195 3.936 7.598", "Ru -1.065 7.808 8.940", "Ru -3.195 6.243 8.940", "Ru -1.065 10.145 10.313", "Ru -3.195 8.590 10.313", "Ru -1.065 12.490 11.658", "Ru -3.195 10.929 11.658", "Ru -1.065 14.832 13.010", "Ru -3.195 13.271 13.010", "Ru -1.065 17.174 14.363", "Ru -3.195 15.613 14.363", "Ru -1.065 19.516 15.715", "Ru -3.195 17.954 15.715", "Ru -1.065 21.855 17.060", "Ru -3.195 20.299 17.060", "Ru -1.065 24.201 18.433", "Ru -3.195 22.637 18.433", "Ru -1.065 26.509 19.775", "Ru -3.195 25.013 19.775", "Ru -1.065 28.880 21.028", "Ru -3.195 27.326 21.028"]}}, "notes_on_the_results": {"doubts": ["From either of two starts, a single point for PBEsol's value kept under half the moments of the state that it repeats, so it may be another magnetic state's.", "From either of two starts, a single point for RPBE's value kept under half the moments of the state that it repeats, so it may be another magnetic state's.", "r²SCAN gave the host's atoms at the faces moments of up to 1.1 μB, though the crystal isn't a magnet. It tends to overstate metals' magnetism."]}, "run_times": ["r²SCAN relaxation of the crystal, in VASP (2 atoms): 491 s on 16 vCPUs (AMD EPYC).", "a search of cuts and their faces on the learned potential PET-MAD (24 atoms): 256 s on 16 vCPUs (AMD EPYC).", "r²SCAN relaxation of a slab, in VASP, 3 runs (24 atoms): 1,912 to 4,037 s each on 32 vCPUs (AMD EPYC, Intel Xeon).", "r²SCAN trial of moments, in VASP (24 atoms): 2,471 s on 32 vCPUs (Intel Xeon).", "r²SCAN relaxation of a slab, from a shake, in VASP (24 atoms): 6,279 s on 32 vCPUs (Intel Xeon).", "r²SCAN single point of a slab, in VASP, 4 runs (24 atoms): 684 to 4,368 s each on 32 vCPUs (AMD EPYC, Intel Xeon).", "r²SCAN single point of the closed cell, in VASP (24 atoms): 1,019 s on 32 vCPUs (Intel Xeon).", "r²SCAN single point of a partly opened cut, in VASP, 10 runs (24 atoms): 1,572 to 8,273 s each on 32 vCPUs (AMD EPYC, Intel Xeon).", "PBEsol relaxation of the crystal, in VASP (2 atoms): 73 s on 16 vCPUs (AMD EPYC).", "PBEsol single point of the closed cell, in VASP (24 atoms): 1,071 s on 32 vCPUs (AMD EPYC).", "PBEsol single point of a slab, in VASP, 4 runs (24 atoms): 2,401 to 4,818 s each on 32 vCPUs (AMD EPYC, Intel Xeon).", "PBEsol single point of a partly opened cut, in VASP (24 atoms): 717 s on 32 vCPUs (Intel Xeon).", "RPBE relaxation of the crystal, in VASP (2 atoms): 80 s on 16 vCPUs (AMD EPYC).", "RPBE single point of the closed cell, in VASP (24 atoms): 1,015 s on 32 vCPUs (AMD EPYC).", "RPBE single point of a slab, in VASP, 4 runs (24 atoms): 2,390 to 3,989 s each on 32 vCPUs (AMD EPYC).", "RPBE single point of a partly opened cut, in VASP (24 atoms): 1,129 s on 32 vCPUs (Intel Xeon).", "r²SCAN+rVV10 single point of the closed cell, in VASP (24 atoms): 943 s on 32 vCPUs (Intel Xeon).", "r²SCAN+rVV10 single point of a slab, in VASP, 2 runs (24 atoms): 3,661 to 7,121 s each on 32 vCPUs (AMD EPYC).", "r²SCAN+rVV10 single point of a partly opened cut, in VASP (24 atoms): 1,738 s on 32 vCPUs (AMD EPYC).", "a search of faces in a wider cell on the learned potential PET-MAD, 3 runs (48 atoms): 425 to 677 s each on 16 vCPUs (AMD EPYC).", "r²SCAN phonons and stiffness of the unstrained crystal, in VASP (36 atoms): 9,406 s on 32 vCPUs (AMD EPYC)."]}